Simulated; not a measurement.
{"property": "capture of carriers at a defect's level", "host": "monoclinic HfO₂", "formula": "HfO2", "space_group": "P2_1/c", "defect": "Ca on a site of Hf next to Ta on a site of Hf", "symbol": "Ca_Hf–Ta_Hf", "level": "(-1/-2)", "series": ["Capture at the levels of Ca_Hf–Ta_Hf in monoclinic HfO₂", "Capture at the (-1/-2) level of Ca_Hf in monoclinic HfO₂, alone and with a neighbouring defect", "Capture at the (-1/-2) level of Ta_Hf in monoclinic HfO₂, alone and with a neighbouring defect"], "method": "Every value is calculated by DFT, and not measured, in our plane-wave PAW DFT code. Each is under its method's name: the screened hybrid HSE06; DD-r²SCAN, which is r²SCAN with a share of 1/ε∞ = 0.22 of unscreened exact exchange; the middle-range hybrid HISS; or plain r²SCAN, whose gap is too narrow. The cell has 144 sites, on r²SCAN's lattice, with one mean-value k-point and smooth cutoffs centred on 510 eV (HSE06 and HISS) and 540 eV (DD-r²SCAN and r²SCAN). Each charge's start came from a search of many sites, shapes and spins in r²SCAN and HSE06, on an earlier build. HSE06 relaxed those starts. To find two states that a downhill path joins, one charge's structure is then given the other charge and relaxed. Each method relaxed both states at those spins, and followed each along the line through the minima, with closed shells kept unpolarised. Lower electronic states were searched for at both minima's structures, and not at the other points. The points take a looser SCF tolerance than the default, which moved a test's energy by under 0.2 meV. Where the carrier leaves its orbital on the defect, the difference of the two curves is extended as a straight line. Levels have Kumagai and Oba's correction (Phys. Rev. B 89, 195205), and count from that method's own band edges. The ions beyond the cell are added, as a second vibration that a point charge displaces, to the relaxation energies, Huang–Rhys factors, light, barriers and cross-sections. Cross-sections follow Alkauskas, Yan and Van de Walle (Phys. Rev. B 90, 075202), on each method's anharmonic curves. All take HSE06's electron–phonon coupling with the bands within 26 meV of the edge, uncorrected for the cell's charge, and a point charge's Sommerfeld factor at HSE06's harmonic mean mass. That analysis is by our own code. There is no spin–orbit coupling, dispersion term, vibrational entropy or narrowing of the gap by vibrations.", "lab_check": {"result": "This kind missed most of the marks that were set before it was compared with measurements. Only its levels passed. The figures are HSE06's, mostly for Si, Ge and GaN, and no gate oxide or silicon nitride was checked.", "levels": "Passed in HSE06 and DD-r²SCAN, and missed in the other two. 55 of 57 were found, and missed by 0.13 eV on average (10% of the gap), and by up to 0.67. DD-r²SCAN's missed by 0.13, HISS's by 0.18 and r²SCAN's by 0.28. Differences within a host missed by 0.14 eV, which is 90% of their mean size, though those over 0.2 eV had the right sign in 93% of pairs. The only three in oxides (Ga₂O₃ and ZnO) were all about 0.4 eV too shallow (34 to 71% of their depth). HSE06's gaps of GaN and AlN are 8% too narrow, and the other hybrids' 5 to 16% too wide. Oxides' gaps may be further off.", "relaxation_energies": "Missed. 20 were too large by 0.17 eV on average (53% of the measured mean), as an offset and not a factor, and the other hybrids' were larger still. In GaN about 0.07 eV of that comes from how the measured ones are defined. Changes within a host were good to 28%, and those over 0.1 eV had the right sign in 96% of pairs. Ten phonon energies were 37% too low, largely as they leave out the ions beyond the cell.", "light": "Missed. All 16 energies were too low, by 0.45 eV on average (17%; DD-r²SCAN's missed by 12% and HISS's by 11%) and by up to 1.3 in ZnO, though changes over 0.2 eV within a host all had the right sign. Ten widths in GaN were within 11% on average, but their order was unreliable.", "cross_sections": "Missed badly. 30 of 44 got a value. The 16 that release under three times their relaxation energy were off by a median factor of 10, and by up to 10⁵. The other 14 were off by a median factor of about 6,000, and by up to 10¹⁰ or more, nearly all too low, as were all 7 at attractive centres.", "barriers": "Missed. The cross-sections' own had a value for only 11, which missed by 0.02 eV on average, or as much as their size. Of the 16 classical barriers on the curves, 8 were under 0.1 eV, and the rest were 0.12 to 2.3 eV. So a high barrier or a small cross-section here doesn't show that the real capture is slow."}, "known_error": "A random sample, of 69 levels of 25 defects, was repeated in HSE06 in a cell about twice as large, at one k-point. In gaps over 2 eV the levels moved by 0.3% of the gap on average, the relaxation energies by 1.5% of their mean and the barriers by 5% of theirs. In narrower gaps those were 1.3%, 7% and 27%, the last mostly in a few cases. Cross-sections typically moved under twofold, but at worst by over 10⁵ (in Ge). By the later, fuller set of those repeats, about one in nine distances between the minima, and one in seven Huang–Rhys factors, moved by 10% or more. Searching 26 crossings in all coordinates changed their barriers by about 20% of their mean, and lowered 5 by over 0.1 eV. In a small cell, VASP's HSE06 repeated 172 sums of the two relaxation energies to 0.3% of their mean in the wider gaps, and to 0.5% in the narrower. In one more it ended in another electronic state, and was 55% higher. A barrier that rests on an extended curve is rough. Searching 61 defects again, with three times the random moves, found a lower state at 7 of their 183 stable charges (4%).", "definitions": "Q is the mass-weighted distance along the straight line from the higher charge's minimum (x = 0) to the lower's (x = 1). A charge's relaxation energy is its energy at the other's structure above its own minimum. Its phonon energy is from the cell's curvature along Q about that minimum, and its Huang–Rhys factor counts the phonons in its relaxation. A barrier on the curves is the least classical energy at which the two states meet, with the carrier at its band's edge. Tunnelling or a crossing off the line can make a real activation energy far lower, and a repulsive centre's field adds to it. Marcus's is (released − λ)²/4λ, for the mean relaxation energy λ, where the two are within twofold. A capture is inverted if it releases more than the final charge's relaxation energy. Light's energies are vertical ones, between the level and that band's edge. They're given where they lie in the gap and both charges keep the carrier on the defect, and don't show that it glows. A width is at half height, for a Gaussian. It takes one vibration along the line for all those in the cell, and so is narrower than they would give wherever soft and stiff ones both take part. A cross-section is for direct capture by many phonons alone, into one final structure, and is the coefficient over √(3kT/m), with the density-of-states mass. It leaves out capture through excited or hydrogen-like states, other vibrations, Auger capture and light, so a real one can be far larger. The carrier is taken to be in its band, though many oxides trap holes by themselves. A host's atom between the sites, with an empty site beside it, has sometimes just swung aside by about 1 Å, with its bonds whole. A small v is a vacancy.", "notes_with_values_in_HSE06_unless_they_name_another_method": ["In this host HSE06 traps a hole with no defect, about 0.11 eV from its band's edge. So a defect binds one only by as much as its level is deeper than that."], "band_gap_eV": {"HSE06": 5.72, "DD-r²SCAN": 6.58, "HISS": 6.58, "r²SCAN": 4.59}, "level_above_valence_band_eV": {"HSE06": 5.04, "DD-r²SCAN": 5.44, "HISS": 5.59, "r²SCAN": 4.29}, "distance_between_the_minima_u½Å": {"HSE06": 1.56, "DD-r²SCAN": 1.55, "HISS": 1.5, "r²SCAN": 1.52}, "longest_move_of_an_atom_Å": {"HSE06": 0.12, "DD-r²SCAN": 0.12, "HISS": 0.12, "r²SCAN": 0.12}, "part_of_each_relaxation_energy_from_ions_beyond_the_cell_eV": 0.28, "states": [{"charge": -1, "net_spin_μB": 0, "structure_in_HSE06": "One Ca lies on a 7-fold site of Hf, with 7 O at 2.20 to 2.40 Å. One Ta lies on a 7-fold site of Hf, with 7 O at 1.89 to 2.23 Å. Those two atoms are 3.29 Å apart.", "relaxation_energy_eV": {"HSE06": 0.91, "DD-r²SCAN": 0.96, "HISS": 1.0, "r²SCAN": 0.81}, "phonon_energy_meV": {"HSE06": 47, "DD-r²SCAN": 50, "HISS": 53, "r²SCAN": 44}, "Huang_Rhys_factor": {"HSE06": 17.0, "DD-r²SCAN": 17.0, "HISS": 17.0, "r²SCAN": 15.0}}, {"charge": -2, "net_spin_μB": 1, "structure_in_HSE06": "One Ca lies on a 7-fold site of Hf, with 7 O at 2.20 to 2.42 Å. One Ta lies on a 7-fold site of Hf, with 7 O at 1.96 to 2.26 Å. Those two atoms are 3.28 Å apart.", "relaxation_is_a_rough_one_from_an_extended_curve_in": "r²SCAN", "relaxation_energy_eV": {"HSE06": 0.84, "DD-r²SCAN": 0.91, "HISS": 0.96, "r²SCAN": 0.7}, "phonon_energy_meV": {"HSE06": 45, "DD-r²SCAN": 47, "HISS": 50, "r²SCAN": 41}, "Huang_Rhys_factor": {"HSE06": 16.0, "DD-r²SCAN": 17.0, "HISS": 17.0, "r²SCAN": 14.0}}], "electron_capture": {"reaction": "Ca_Hf–Ta_Hf(-1) + e⁻ → Ca_Hf–Ta_Hf(-2)", "centre": "repulsive", "energy_released_eV": {"HSE06": 0.67, "DD-r²SCAN": 1.14, "HISS": 0.99, "r²SCAN": 0.3}, "barrier_rests_on_an_extended_curve_in": "DD-r²SCAN", "barrier_on_the_curves_eV": {"HSE06": 0.01, "DD-r²SCAN": 0.02, "HISS": 0.0, "r²SCAN": 0.07}, "Marcus's_barrier_eV": {"HSE06": 0.01, "DD-r²SCAN": 0.01, "HISS": 0.0, "r²SCAN": 0.07}, "emitted_light_eV": {"DD-r²SCAN": 0.23}, "absorbed_light_that_frees_the_carrier_eV": {"HSE06": 1.58, "DD-r²SCAN": 2.09, "HISS": 1.99, "r²SCAN": 1.11}, "direct_multiphonon_cross_section_at_300_K_cm²": {"HSE06": 5.4e-17, "DD-r²SCAN": 5.4e-17, "HISS": 6.6e-17, "r²SCAN": 7.3e-18}, "its_range_among_the_hybrids_in_decades": 0.1, "in_HSE06": {"coupling_eV_per_u½Å": 0.035, "coupling_taken_at": "Ca_Hf–Ta_Hf(-2)", "Sommerfeld_factor_at_300_K": 0.009, "coefficient_at_300_K_cm³_per_s": 5.1e-10, "cross_section_cm²": {"150 K": 1.5e-17, "450 K": 9e-17}, "its_activation_energy_near_300_K_eV": 0.04}}, "hole_capture": {"reaction": "Ca_Hf–Ta_Hf(-2) + h⁺ → Ca_Hf–Ta_Hf(-1)", "centre": "attractive", "energy_released_eV": {"HSE06": 5.04, "DD-r²SCAN": 5.44, "HISS": 5.59, "r²SCAN": 4.29}, "barrier_on_the_curves_eV": {"HSE06": "over 2.5", "DD-r²SCAN": "over 2.5", "HISS": "over 2.5", "r²SCAN": "over 2.5"}, "Marcus's_barrier_eV": {"HSE06": "over 2.5", "DD-r²SCAN": "over 2.5", "HISS": "over 2.5", "r²SCAN": "over 2.5"}, "emitted_light_eV": {"HSE06": 4.14, "DD-r²SCAN": 4.49, "HISS": 4.59, "r²SCAN": 3.48}, "its_width_at_0_K_eV": {"HSE06": 0.54, "DD-r²SCAN": 0.56, "HISS": 0.58, "r²SCAN": 0.51}, "absorbed_light_that_frees_the_carrier_eV": {"DD-r²SCAN": 6.35, "HISS": 6.55}, "doubts_on_the_cross_section": "In HSE06 the capture releases over three times its relaxation energy, where one vibration gives far too little, and other routes usually take over. An attractive centre often captures much faster through its hydrogen-like states.", "direct_multiphonon_cross_section_at_300_K_cm²": {"HSE06": "under 1e-24", "DD-r²SCAN": "under 1e-24", "HISS": "under 1e-24", "r²SCAN": "under 1e-24"}, "in_HSE06": {"coupling_eV_per_u½Å": 0.016, "coupling_taken_at": "Ca_Hf–Ta_Hf(-1)", "Sommerfeld_factor_at_300_K": 30.0}}, "agreement_between_methods": {"the_level_lies": {"in the gap's upper half": "HSE06, DD-r²SCAN, HISS and r²SCAN"}, "the_lower_barrier_on_the_curves_is": {"the electron's": "HSE06, DD-r²SCAN, HISS and r²SCAN"}, "the_electron's_capture_is": {"not inverted": "HSE06 and r²SCAN", "inverted": "DD-r²SCAN and HISS"}, "the_hole's_capture_is": {"inverted": "HSE06, DD-r²SCAN, HISS and r²SCAN"}, "range_of_λ_among_the_hybrids_as_percent_of_its_mean": 11}, "atoms_in_HSE06": {"orbital_that_takes_the_carrier": "By Löwdin's projections at x = 0.5 and one k-point, which can make like atoms differ, it has 66% on Ta1 (mostly d), and 3% on the half of the atoms that is furthest from the defect.", "bonds_and_near_distances_that_change_most_Å_from_-1_to_-2": ["O1–Ta1 1.888 → 1.993", "Hf1–O1 2.081 → 1.977", "O3–Ta1 1.954 → 2.034", "O5–Ta1 2.187 → 2.256", "Hf2–O4 2.296 → 2.228", "O13–Hf1 2.226 → 2.292"], "columns": "atom | place at x = 0, in Å from the defect's middle | move to x = 1, in Å | moments at x = 0 and 1, in μB | Bader charges likewise", "nearest_atoms": ["Ca1 | -1.21 -0.20 -1.09 | 0.01 0.00 0.03 | 0.00 0.01 | 1.59 1.59", "Ta1 | 1.21 0.20 1.09 | 0.04 0.00 -0.03 | 0.00 0.68 | 3.08 2.67", "O1 | -0.33 -0.89 0.99 | -0.07 -0.02 0.00 | 0.00 0.03 | -1.28 -1.32", "O2 | 0.69 0.84 -0.67 | 0.05 -0.04 -0.05 | 0.00 0.01 | -1.31 -1.32", "O3 | 0.10 1.65 1.79 | -0.03 0.03 0.04 | 0.00 0.03 | -1.32 -1.35", "O4 | 1.91 -1.25 2.47 | -0.02 -0.04 0.05 | 0.00 0.02 | -1.39 -1.40", "O5 | 2.89 1.27 0.19 | 0.08 0.05 -0.08 | 0.00 0.03 | -1.39 -1.41", "O6 | -0.02 -1.90 -1.82 | 0.00 -0.01 0.00 | 0.00 0.00 | -1.35 -1.35", "O7 | 2.34 1.19 2.70 | 0.03 0.01 0.01 | 0.00 0.02 | -1.39 -1.40", "O8 | 2.32 -1.34 -0.08 | 0.02 -0.04 -0.02 | 0.00 0.02 | -1.40 -1.41", "O9 | -1.95 1.32 -2.60 | 0.00 0.00 0.01 | 0.00 0.00 | -1.40 -1.40", "O10 | -2.84 -1.44 0.02 | -0.04 0.00 -0.01 | 0.00 0.00 | -1.41 -1.41", "O11 | -2.39 1.39 0.17 | -0.01 0.01 0.00 | 0.00 0.00 | -1.39 -1.40", "O12 | -2.42 -1.37 -2.80 | 0.00 0.00 0.00 | 0.00 0.00 | -1.41 -1.41", "Hf1 | -1.65 -2.40 1.55 | 0.03 0.04 -0.01 | 0.00 0.03 | 2.77 2.73", "Hf2 | 0.81 -2.84 3.71 | 0.00 0.00 0.00 | 0.00 0.01 | 2.76 2.76", "O13 | -2.72 -3.95 2.74 | -0.01 -0.02 0.00 | 0.00 0.00 | -1.41 -1.41"]}, "curves_in_HSE06": {"columns": "x | Q in u½Å | the cell's energy in eV above its own minimum, of Ca_Hf–Ta_Hf(-1) | of Ca_Hf–Ta_Hf(-2). Brackets mark a point that the curve leaves out, as one charge's electrons are changing their state there or before it, and a dash one that wasn't obtained.", "points": ["-1.91 | -2.98 | 2.615 | –", "-1.42 | -2.22 | 1.412 | –", "-0.95 | -1.48 | 0.610 | –", "-0.47 | -0.73 | 0.145 | (1.078)", "0.00 | 0.00 | 0.000 | 0.558", "0.25 | 0.39 | 0.040 | 0.320", "0.50 | 0.78 | 0.159 | 0.144", "0.75 | 1.17 | 0.353 | 0.036", "1.00 | 1.56 | 0.623 | 0.000", "1.49 | 2.33 | 1.365 | 0.142", "2.01 | 3.13 | 2.443 | 0.603", "2.53 | 3.95 | 3.849 | 1.404", "3.08 | 4.80 | 5.652 | 2.606"]}, "host_crystal": {"primitive_cell_Å": ["5.1136 0.0000 -0.0068", "0.0000 5.1816 0.0000", "-0.8647 0.0000 5.2237"], "supercell_matrix": [[-1, 2, -1], [1, 2, 1], [2, -1, -1]], "nearest_image_Å": 12.4, "means_over_directions_in_r²SCAN": {"optical_permittivity": 4.55, "static_permittivity": 17.6, "mean_longitudinal_optical_phonon_meV": 83}, "masses_of_one_band_and_valley_in_HSE06": {"electron": {"density_of_states": 1.6, "harmonic_mean": 1.3}, "hole": {"density_of_states": 3.1, "harmonic_mean": 2.7}}}, "run_times": ["HSE06 relaxation and search for lower electronic states in our DFT code, 3 runs (144 atoms): 32 to 60 s each on one H100.", "HSE06 in our DFT code: both charges' relaxations, the points of both curves, and the searches for lower electronic states (144 atoms): 297 s on one H100.", "HSE06 relaxation of the perfect supercell, and band edges in the primitive cell, in our DFT code (144 atoms): 19 s on one H200.", "HSE06 electron–phonon couplings with the band edges in our DFT code (144 atoms): 198 s on one H100.", "DD-r²SCAN in our DFT code: both charges' relaxations, the points of both curves, and the searches for lower electronic states (144 atoms): 376 s on one H100.", "DD-r²SCAN relaxation of the perfect supercell, and band edges in the primitive cell, in our DFT code (144 atoms): 17 s on one H200.", "HISS in our DFT code: both charges' relaxations, the points of both curves, and the searches for lower electronic states (144 atoms): 345 s on one H100.", "HISS relaxation of the perfect supercell, and band edges in the primitive cell, in our DFT code (144 atoms): 49 s on one H200.", "r²SCAN in our DFT code: both charges' relaxations, the points of both curves, and the searches for lower electronic states (144 atoms): 1,278 s on 32 vCPUs (Intel Xeon 6975P-C).", "r²SCAN relaxation of the perfect supercell, and band edges in the primitive cell, in our DFT code (144 atoms): 20 s on 32 vCPUs (AMD EPYC)."]}